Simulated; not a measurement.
{"formula": "ZnInF3", "space_group": "Pm-3m", "property": "spin–orbit splittings at the band edges", "method": {"name": "r²SCAN with spin–orbit coupling", "program": "dft", "known_error": "In our tests on 11 semiconductors with no atom heavier than tellurium, r²SCAN's split-off energies were typically 5% under the measured ones (in Carrier and Wei, arXiv:cond-mat/0403409), while its gaps are usually too narrow, and its spin splittings have had only one test against measurement (Sakano et al., arXiv:1205.3005)."}, "notes": ["The bands, and so the gap, were made self-consistent with spin–orbit coupling, with no atom moved.", "The crystal has an inversion, which with time reversal keeps every level twofold, so no band's spins are split.", "The remaining notes are on the crystal's structure and ground state.", "The gap of a halide in r²SCAN is typically 25 to 35% too narrow, by our tests."], "values": {"r²SCAN_gap_without_the_coupling_eV": 2.98, "r²SCAN_gap_with_the_coupling_eV": 2.96, "valence_top_at": "M", "conduction_bottom_at": "X", "valence_spin_splitting_meV": 0, "valence_spin_splitting_coefficient_α_eV_Å": 0, "conduction_spin_splitting_meV": 0, "conduction_spin_splitting_coefficient_α_eV_Å": 0}, "structure": {"cell": {"a": 4.116}, "sites": [["Zn", "1a", 0, 0, 0], ["In", "1b", 0.5, 0.5, 0.5], ["F", "3d", 0.5, 0, 0]], "relaxed_in": "r²SCAN", "starting_structure": "a calculated one from the Alexandria database"}, "ground_state": {"method": "r²SCAN", "program": "dft", "energy_above_hull_meV_per_atom": 68, "magnetic_order": "none"}, "notes_on_the_results": {"notes": ["Without the coupling, neither edge is a threefold level that lies clear of the other bands, so no split-off energy is given."]}, "run_times": {"this_property": ["r²SCAN+SOC single point with band energies (5 atoms, 128 k-points, with a search for the band edges over many further k-points): 8 s on 4 vCPUs (AMD EPYC)."]}}